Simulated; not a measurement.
{"formula": "Y(SeO4)F", "space_group": "C2/m", "property": "infrared spectrum", "method": {"name": "r²SCAN, from the harmonic vibrations at Γ and the Born charges", "program": "dft", "known_error": "In our tests of r²SCAN on 200 measured infrared and Raman lines of 41 crystals, half of the frequencies were within 1.6% and nine in ten within 7%, soft ones worst, but no intensity was compared with a measurement."}, "notes": ["By symmetry, the optical modes are 13Ag + 8Bg, seen in Raman spectra alone; and 7Au + 11Bu, seen in infrared spectra alone.", "Only a few kinds of bond are examined in naming a mode's motion, so it may also stretch others.", "The lines are at their harmonic, transverse frequencies. Stability away from Γ wasn't calculated. Intensities are areas, averaged over directions and for a mole of the formula as it's written. A relative one has the largest as 100, and is null where symmetry forbids the line. Brackets give the direction of the field that is absorbed. Only the main shares of the kinetic energy are given.", "The remaining notes are on the crystal's structure and ground state.", "The gap in r²SCAN is typically 20 to 30% too narrow, by our tests."], "values": {"infrared_active_lines": 18, "strongest_line_cm-1": 795, "its_intensity_km_per_mol": 815, "total_intensity_km_per_mol": 3777, "highest_polar_longitudinal_frequency_cm-1": 1021, "lines": [{"frequency_cm-1": 67, "symmetry": "Bg", "relative_intensity": null, "raman_active": true, "kinetic_energy": "F 77%, O 22%"}, {"frequency_cm-1": 72, "symmetry": "Au (∥ b)", "relative_intensity": 0, "raman_active": false, "kinetic_energy": "O 78%, F 19%", "motion": "turns SeO₄ groups"}, {"frequency_cm-1": 86, "symmetry": "Bg", "relative_intensity": null, "raman_active": true, "kinetic_energy": "O 48%, Se 42%", "motion": "shifts SeO₄ groups"}, {"frequency_cm-1": 109, "symmetry": "Ag", "relative_intensity": null, "raman_active": true, "kinetic_energy": "Y 44%, O 34%, Se 18%"}, {"frequency_cm-1": 125, "symmetry": "Bg", "relative_intensity": null, "raman_active": true, "kinetic_energy": "O 73%, Y 21%", "motion": "turns SeO₄ groups"}, {"frequency_cm-1": 140, "symmetry": "Au (∥ b)", "relative_intensity": 1, "raman_active": false, "kinetic_energy": "O 66%, F 20%"}, {"frequency_cm-1": 142, "symmetry": "Ag", "relative_intensity": null, "raman_active": true, "kinetic_energy": "Se 39%, Y 31%, O 29%", "motion": "shifts SeO₄ groups"}, {"frequency_cm-1": 160, "symmetry": "Ag", "relative_intensity": null, "raman_active": true, "kinetic_energy": "O 68%, Se 24%", "motion": "turns SeO₄ groups"}, {"frequency_cm-1": 162, "symmetry": "Bg", "relative_intensity": null, "raman_active": true, "kinetic_energy": "O 52%, Y 33%"}, {"frequency_cm-1": 165, "symmetry": "Bu (⊥ b)", "relative_intensity": 19, "raman_active": false, "kinetic_energy": "Y 38%, O 31%, Se 15%"}, {"frequency_cm-1": 180, "symmetry": "Bu (⊥ b)", "relative_intensity": 20, "raman_active": false, "kinetic_energy": "Y 54%, O 23%, Se 20%"}, {"frequency_cm-1": 184, "symmetry": "Au (∥ b)", "relative_intensity": 24, "raman_active": false, "kinetic_energy": "F 44%, Y 35%, O 20%"}, {"frequency_cm-1": 202, "symmetry": "Ag", "relative_intensity": null, "raman_active": true, "kinetic_energy": "O 39%, Se 30%, Y 29%", "motion": "shifts SeO₄ groups"}, {"frequency_cm-1": 207, "symmetry": "Bu (⊥ b)", "relative_intensity": 2, "raman_active": false, "kinetic_energy": "O 95%", "motion": "turns SeO₄ groups"}, {"frequency_cm-1": 237, "symmetry": "Ag", "relative_intensity": null, "raman_active": true, "kinetic_energy": "Y 75%, O 17%"}, {"frequency_cm-1": 257, "symmetry": "Bg", "relative_intensity": null, "raman_active": true, "kinetic_energy": "O 51%, Y 32%, Se 16%", "motion": "stretches Y–O"}, {"frequency_cm-1": 265, "symmetry": "Au (∥ b)", "relative_intensity": 13, "raman_active": false, "kinetic_energy": "O 62%, Y 21%", "motion": "turns SeO₄ groups"}, {"frequency_cm-1": 306, "symmetry": "Bg", "relative_intensity": null, "raman_active": true, "kinetic_energy": "O 96%", "motion": "bends SeO₄ groups"}, {"frequency_cm-1": 314, "symmetry": "Au (∥ b)", "relative_intensity": 3, "raman_active": false, "kinetic_energy": "O 92%", "motion": "bends SeO₄ groups"}, {"frequency_cm-1": 329, "symmetry": "Bu (⊥ b)", "relative_intensity": 28, "raman_active": false, "kinetic_energy": "O 51%, F 35%", "motion": "bends SeO₄ groups"}, {"frequency_cm-1": 331, "symmetry": "Bu (⊥ b)", "relative_intensity": 25, "raman_active": false, "kinetic_energy": "F 44%, O 32%, Y 19%"}, {"frequency_cm-1": 337, "symmetry": "Ag", "relative_intensity": null, "raman_active": true, "kinetic_energy": "F 62%, O 32%", "motion": "stretches Y–F"}, {"frequency_cm-1": 369, "symmetry": "Ag", "relative_intensity": null, "raman_active": true, "kinetic_energy": "O 74%, F 20%", "motion": "bends SeO₄ groups"}, {"frequency_cm-1": 379, "symmetry": "Au (∥ b)", "relative_intensity": 9, "raman_active": false, "kinetic_energy": "O 75%, Se 22%", "motion": "bends SeO₄ groups"}, {"frequency_cm-1": 388, "symmetry": "Bu (⊥ b)", "relative_intensity": 35, "raman_active": false, "kinetic_energy": "F 51%, O 28%, Se 16%", "motion": "stretches Y–F"}, {"frequency_cm-1": 401, "symmetry": "Bg", "relative_intensity": null, "raman_active": true, "kinetic_energy": "O 74%, Se 22%", "motion": "bends SeO₄ groups"}, {"frequency_cm-1": 401, "symmetry": "Bu (⊥ b)", "relative_intensity": 0, "raman_active": false, "kinetic_energy": "O 64%, Se 17%, F 16%", "motion": "bends SeO₄ groups"}, {"frequency_cm-1": 408, "symmetry": "Ag", "relative_intensity": null, "raman_active": true, "kinetic_energy": "O 43%, F 41%", "motion": "bends SeO₄ groups"}, {"frequency_cm-1": 440, "symmetry": "Ag", "relative_intensity": null, "raman_active": true, "kinetic_energy": "F 62%, O 27%"}, {"frequency_cm-1": 485, "symmetry": "Ag", "relative_intensity": null, "raman_active": true, "kinetic_energy": "O 77%, Se 20%", "motion": "bends SeO₄ groups"}, {"frequency_cm-1": 491, "symmetry": "Bu (⊥ b)", "relative_intensity": 20, "raman_active": false, "kinetic_energy": "O 64%, Se 17%, F 17%", "motion": "bends SeO₄ groups"}, {"frequency_cm-1": 795, "symmetry": "Au (∥ b)", "relative_intensity": 100, "raman_active": false, "kinetic_energy": "O 81%, Se 19%", "motion": "stretches Se–O antisymmetrically"}, {"frequency_cm-1": 830, "symmetry": "Bg", "relative_intensity": null, "raman_active": true, "kinetic_energy": "O 83%, Se 17%", "motion": "stretches Se–O antisymmetrically"}, {"frequency_cm-1": 858, "symmetry": "Bu (⊥ b)", "relative_intensity": 46, "raman_active": false, "kinetic_energy": "O 89%", "motion": "stretches Se–O"}, {"frequency_cm-1": 885, "symmetry": "Ag", "relative_intensity": null, "raman_active": true, "kinetic_energy": "O 90%", "motion": "stretches Se–O"}, {"frequency_cm-1": 928, "symmetry": "Bu (⊥ b)", "relative_intensity": 41, "raman_active": false, "kinetic_energy": "O 93%", "motion": "stretches Se–O"}, {"frequency_cm-1": 928, "symmetry": "Ag", "relative_intensity": null, "raman_active": true, "kinetic_energy": "O 91%", "motion": "stretches Se–O"}, {"frequency_cm-1": 941, "symmetry": "Ag", "relative_intensity": null, "raman_active": true, "kinetic_energy": "O 80%, Se 20%", "motion": "stretches Se–O antisymmetrically"}, {"frequency_cm-1": 959, "symmetry": "Bu (⊥ b)", "relative_intensity": 77, "raman_active": false, "kinetic_energy": "O 80%, Se 20%", "motion": "stretches Se–O antisymmetrically"}]}, "structure": {"cell": {"a": 9.065, "b": 7.114, "c": 6.657, "beta": 106.1}, "sites": [["Y", "4i", 0.2053, 0, 0.1199], ["Se", "4i", 0.35, 0, 0.7188], ["O", "4i", 0.2392, 0, 0.4824], ["O", "4i", 0.469, 0, 0.2686], ["O", "8j", 0.1922, 0.3228, 0.1438], ["F", "4i", 0.0226, 0, 0.8258]], "relaxed_in": "r²SCAN", "starting_structure": "a calculated one from the Alexandria database"}, "ground_state": {"method": "r²SCAN", "program": "dft", "energy_above_hull_meV_per_atom": 0, "magnetic_order": "none"}, "notes_on_the_results": {"notes": ["The Born charges, as means over directions and each element's atoms, are 4.09 for Y, 3.68 for Se, −1.62 for O and −1.28 for F. A line's dipole needn't follow from the mean Born charges, since their principal values run from −2.78 to −0.82 for O and from −2.07 to −0.77 for F."]}, "run_times": {"this_property": ["r²SCAN DFPT Γ-point phonons, permittivity and Born charges with their ground state (14 atoms, 48 k-points, further k-points of its own for the field's response): 39 s on 16 vCPUs (AMD EPYC)."]}}